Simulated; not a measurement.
{"formula": "Y3TaPt12", "space_group": "P4/mmm", "property": "electric field gradients and quadrupole couplings", "method": {"name": "r²SCAN", "program": "dft", "known_error": "These runs use's own PAW data, which differ from the ground state's."}, "notes": ["The gradients are for atoms at rest. Vzz is the tensor's principal value of largest size. A coupling is the size of eQVzz/h, for the isotope's tabulated quadrupole moment Q (Stone, IAEA, INDC(NDS)-0833, 2021). A site's number counts its element's sites in the structure's order.", "Spin–orbit coupling is left out, which can move the gradients at and beside Ta and Pt. In our tests it moved some heavy elements' by next to nothing, and Bi's in Bi₂Se₃ by over half."], "caution": "Some of these results are doubtful; see the notes after them.", "values": {"sites": {"Y1": {"Vzz_1e21_V_per_m2": 0.17, "asymmetry": 0.0}, "Y2": {"Vzz_1e21_V_per_m2": 0.71, "asymmetry": 0.0}, "Ta": {"Vzz_1e21_V_per_m2": -6.09, "asymmetry": 0.0, "isotope": "181Ta", "quadrupole_coupling_size_MHz": 467, "highest_NQR_line_MHz": 100}, "Pt1": {"Vzz_1e21_V_per_m2": -10.7, "asymmetry": 0.0, "Vzz_axis": "along c"}, "Pt2": {"Vzz_1e21_V_per_m2": -8.01, "asymmetry": 0.0, "Vzz_axis": "along c"}, "Pt3": {"Vzz_1e21_V_per_m2": -11.1, "asymmetry": 0.0, "Vzz_axis": "along c"}, "Pt4": {"Vzz_1e21_V_per_m2": -10.1, "asymmetry": 0.02, "Vzz_axis": "at right angles to c"}, "Pt5": {"Vzz_1e21_V_per_m2": -9.01, "asymmetry": 0.07, "Vzz_axis": "at right angles to c"}}}, "structure": {"cell": {"a": 4.063, "c": 16.27}, "sites": [["Y", "1a", 0, 0, 0], ["Y", "2g", 0, 0, 0.2514], ["Ta", "1b", 0, 0, 0.5], ["Pt", "1c", 0.5, 0.5, 0], ["Pt", "1d", 0.5, 0.5, 0.5], ["Pt", "2h", 0.5, 0.5, 0.2566], ["Pt", "4i", 0, 0.5, 0.1274], ["Pt", "4i", 0, 0.5, 0.3854]], "relaxed_in": "r²SCAN", "starting_structure": "a calculated one from the Alexandria database"}, "ground_state": {"method": "r²SCAN", "program": "dft", "energy_above_hull_meV_per_atom": 2, "magnetic_order": "none"}, "notes_on_the_results": {"notes": ["By Löwdin's projections in the DFT code, Pt1's d orbitals hold 9.02 electrons, and dxy + dx²−y² − (dxz + dyz)/2 − dz² is +0.07, with z along the axis of Vzz; Pt3's d orbitals hold 9.03 electrons, and dxy + dx²−y² − (dxz + dyz)/2 − dz² is +0.05, with z along the axis of Vzz; Pt4's d orbitals hold 9.02 electrons, and dxy + dx²−y² − (dxz + dyz)/2 − dz² is +0.06, with z along the axis of Vzz. These counts move charge from anions to cations, so they compare only between sites with like neighbours, and to about 0.03 electron. A positive imbalance makes Vzz more positive, but uneven p orbitals, which aren't counted, often outweigh it.", "The gradient at Pt1, Pt2, Pt3, Pt4 and Pt5 is what is left of large parts that cancel.", "At Y1, Y2 and Ta, a coarser mesh of k-points may change the gradient by up to a quarter, or by 0.04 × 10²¹ V/m² where it is small.", "We haven't compared a gradient at Pt1, Pt2, Pt3, Pt4 and Pt5 with measurement, so the known error doesn't cover it."]}, "run_times": {"this_property": ["r²SCAN single point with electric field gradients (16 atoms, 676 k-points): 86 s on 4 vCPUs (Intel Xeon).", "r²SCAN single point with electric field gradients on a coarser k-mesh as a check (16 atoms, 324 k-points): 78 s on 4 vCPUs (Intel Xeon).", "r²SCAN single point (16 atoms, 768 k-points): 45 s on 16 vCPUs (Intel Xeon).", "Together these used 23 vCPU-minutes."]}}